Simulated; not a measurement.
{"formula": "CaFeIrP2", "space_group": "I-4m2", "property": "magnetic ground state among collinear orders", "method": {"name": "r²SCAN", "program": "dft", "known_error": "On metals of V to Ni other than oxides and halides in our tests, it told rightly whether a magnet has a net moment or is an antiferromagnet in 82 of 96, made strong magnets' net moments 14% too large on average, and gave moments to 13 of 22 that have no magnetic order. Its competing phases and elements may have used any of our builds. Put on one zero, their energies agreed within 0.13 meV per atom in nine of ten, but about one magnetic run in fifty ended in another state."}, "notes": ["The moments are spins alone, and a site's is that within a sphere whose radius is about 0.4 of its atom's shortest bond.", "The values with spin–orbit coupling rest on a further run, with no atom moved and the spins started along c. All the others leave it out.", "r²SCAN puts the magnetic metals Cr, Fe and Co too low in energy beside many of their compounds, so one that has been made can seem unstable, most of all where that element is among its competing phases.", "Plain r²SCAN's moments in the antiferromagnetic metals that we tested were about right where the measured ones are large, but 1 to 2 μB too high where those are about 2 μB or less. Plain r²SCAN also gives moments, small or large, to many metals that have no magnetic order."], "caution": "Some of these results are doubtful; see the notes after them.", "structure": {"cell": {"a": 4.014, "c": 9.74}, "sites": [["Ca", "2a", 0, 0, 0], ["Fe", "2c", 0, 0.5, 0.25], ["Ir", "2d", 0, 0.5, 0.75], ["P", "4e", 0, 0, 0.3695]], "relaxed_in": "r²SCAN", "starting_structure": "a calculated one from the Alexandria database"}, "values": {"magnetic_order": "antiferromagnetic", "kind_of_order_is_decided_in_this_method": true, "net_moment_μB_per_formula_unit": 0.0, "site_moments_μB": {"Fe": [2.12, -2.12]}, "with_spin_orbit": {"sizes_of_spin_moments_μB": {"Fe": 2.1}}, "without_it_on_the_same_k_points": {"sizes_of_spin_moments_μB": {"Fe": 2.09}}, "list_of_orders": [{"order": "the ground state's order (spins opposed in all of the Fe–Fe pairs at 4.01 Å, half at 5.64 Å and none at 5.68 Å)", "energy_meV_per_magnetic_atom": -129}, {"order": "spins opposed in half of the Fe–Fe pairs at 4.01 Å, half at 5.64 Å and all at 5.68 Å", "energy_meV_per_magnetic_atom": -56}, {"order": "spins opposed in none of the Fe–Fe pairs at 4.01 Å, all at 5.64 Å and none at 5.68 Å", "energy_meV_per_magnetic_atom": -7.5}, {"order": "parallel spins (1.7 μB on Fe)", "energy_meV_per_magnetic_atom": 0}]}, "ground_state": {"method": "r²SCAN", "program": "dft", "energy_above_hull_meV_per_atom": 81}, "notes_on_the_results": {"notes": ["By their coarse meshes of k-points, the list's energies can be several meV off.", "Spins are opposed in all of the Fe–Fe pairs at 4.01 Å and in half at 5.64 Å. The spins form alternating (110) layers, 2.8 Å apart.", "This is the lowest state found from 11 collinear starts. The list's distances and energies, per Fe, are from rougher runs with fewer k-points, on one structure close to the final one. With the two compared states relaxed and with the full k-points, this state lies 33 meV per Fe below the state without moments."]}}